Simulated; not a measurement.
{"formula": "Rb3YNp2Te6", "space_group": "C2/m", "property": "altermagnetism and spin splitting", "method": {"name": "r²SCAN+rVV10", "program": "dft", "known_error": "Its classing of a given order agreed with a second analysis for all 137 antiferromagnets in our tests, so it is as sure as the calculated order and structure."}, "notes": ["These values belong to the calculated collinear order, which may well not be the real one, and another order would have others.", "The values leave out spin–orbit coupling.", "The remaining notes are on the crystal's structure and ground state.", "A partly filled 5f shell has several states in r²SCAN, and a calculation can end in one that is up to 0.1 eV per atom above the lowest, with another gap and another ranking of the magnetic orders.", "The moments on neptunium are the spins alone, without the orbital moment, which opposes the spin and is usually as large or larger. The real moments on neptunium, and their order, may be quite different, or they may vanish.", "With moments on an open 5f shell, the gap in r²SCAN+rVV10 was typically one to two thirds of HSE06's in our tests, both without spin–orbit coupling, which may narrow them.", "With spin–orbit coupling a gap in r²SCAN+rVV10 is usually too narrow, so it needn't be nearer the real one than the gap without.", "r²SCAN+rVV10 can choose the wrong magnetic order, or give one to a crystal that really has none."], "caution": "The crystal's structure or ground state is in some doubt; see the notes after the results.", "structure": {"cell": {"a": 7.911, "b": 13.732, "c": 8.838, "beta": 107.47}, "sites": [["Rb", "2a", 0, 0, 0], ["Rb", "4g", 0, 0.3314, 0], ["Y", "2d", 0, 0.5, 0.5], ["Np", "4h", 0, 0.1662, 0.5], ["Te", "4i", 0.2411, 0, 0.7056], ["Te", "8j", 0.2316, 0.3365, 0.7047]], "relaxed_in": "r²SCAN+rVV10", "starting_structure": "a calculated one from the Alexandria database"}, "values": {"is_altermagnet": false, "largest_spin_moment_within_a_sphere_μB": 3.85}, "ground_state": {"method": "r²SCAN+rVV10", "program": "dft", "energy_above_hull_meV_per_atom": 2, "magnetic_order": "antiferromagnetic"}, "notes_on_the_results": {"notes": ["In the calculated order, spins are opposed in 1/3 of the Np–Np pairs at 4.57 Å. The real crystal's pattern can be another.", "It isn't an altermagnet, since a translation takes one spin's atoms to the other's, which makes the two spins' bands the same at every k-point. None of the orders that were searched is one.", "The remaining notes are on the crystal's structure and ground state.", "In its magnetic order, a distortion strains the crystal by up to 0.3%, which is averaged out in the structure that is given.", "The ground state's band edges weren't searched for again with spin–orbit coupling, so its gap with that may be too wide."]}}